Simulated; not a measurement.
{"formula": "HfTiO4", "space_group": "P2/c", "property": "point defect", "of": {"defect": "O vacancy", "site": ["O", "4g", 0.2377, 0.0764, 0.5902]}, "method": {"name": "HSE06 supercell at one k-point, with the atoms held where r²SCAN left them after a search in PBEsol, and corrected for its size, with a higher spin's energy counted from its closed shell's by a second code", "program": "VASP 6.6.1, with our DFT code for the band gap and the permittivities, our DFT code for the energy of a higher spin against its closed shell, and pydefect 0.10.1 for the correction", "known_error": "Seven anion vacancies' levels were 0.5 eV from measured ones on average. None of those checks against measurement had a state whose energy was counted from its closed shell's by a second code, as one is here."}, "notes": ["VASP then ran HSE06 on three of the defect's structures and on the perfect cell, with the atoms held. Those are the states that were stable in r²SCAN or might become so, and the hybrid hasn't tested any other charge. The valence-band top is the perfect cell's highest level, moved by r²SCAN's step from its k-point to the true top, and the gap of 4.8 eV is HSE06's by our DFT code. These values leave out spin–orbit coupling, which hardly changes the ground state's gap.", "In such a compound of Ti, HSE06's gap may be too wide as well as too narrow, and the levels' depths err with it.", "The remaining notes are on the crystal's structure and ground state.", "In a wide-gap oxide of Ti, V, Nb, Ta, Mo or W, the gap in r²SCAN is typically 0 to 15% below the measured edge of absorption, by our tests."], "caution": "Some of these results are doubtful; see the notes after them.", "structure": {"cell": {"a": 4.884, "b": 5.163, "c": 5.021, "beta": 97}, "sites": [["Hf", "2e", 0, 0.2369, 0.25], ["Ti", "2f", 0.5, 0.6971, 0.25], ["O", "4g", 0.2377, 0.0764, 0.5902], ["O", "4g", 0.2544, 0.4355, 0.9944]], "relaxed_in": "r²SCAN", "starting_structure": "a calculated one from the Alexandria database"}, "values": {"host_band_gap_eV": 4.83, "stable_charges": [2, 1, 0], "further_charges_may_be_stable": true, "transition_levels": [{"charges": "+2/+1", "above_valence_band_eV": 3.6, "below_conduction_band_eV": 1.23}, {"charges": "+1/0", "above_valence_band_eV": 4.15, "below_conduction_band_eV": 0.68}]}, "ground_state": {"method": "r²SCAN", "program": "our DFT code", "energy_above_hull_meV_per_atom": 17, "magnetic_order": "none"}, "notes_on_the_results": {"notes": ["Charges from +2 to 0 were calculated, in a supercell of 96 atoms whose images lie 10.3 Å apart. There, at one mean-value k-point, away from Γ, VASP relaxed seven defect structures with PBEsol, and then, with r²SCAN, the best at each charge that the defect held. A relaxation stops, often at its first step in the second functional, once it is predicted to gain under 4 meV more in the first or 8 meV in the second, and that gain is counted. One that runs out of steps may have up to 50 meV left. The size correction (after Kumagai and Oba) uses a static permittivity of 19 to 44 by axis. Of two sites it is on the one that is lowest at a charge of +2, by 0.01 eV in PBEsol. Its other charges were started only there, and on another site its levels may differ.", "As the Fermi level rises through the gap, the defect's charge goes from +2 to +1, then 0. (+2/+1) lies 3.60 eV above the valence-band top and 1.23 eV below the conduction-band bottom. (+1/0) lies 4.15 eV above the valence-band top and 0.68 eV below the conduction-band bottom. No negative state was found to be stable in the gap.", "Counting from the valence-band top, the study from r²SCAN's energies, in the same gap, has (+2/+1) at 3.73 eV; (+1/0) at 4.01 eV.", "At a charge of +2, its nearest Ti (at first 1.84 Å away) moves about 0.3 Å outwards, and its 2 nearest Hf (at first 2.11 to 2.20 Å away) move about 0.2 Å outwards. At a charge of +1, with one unpaired electron and 90% of the atoms' spin on one Ti, its nearest Ti (at first 1.84 Å away) moves about 0.2 Å outwards, and its 2 nearest Hf (at first 2.11 to 2.20 Å away) move about 0.2 Å outwards. At a charge of 0, with two unpaired electrons and 60% of the atoms' spin on one Ti, its nearest Ti (at first 1.84 Å away) moves about 0.1 Å inwards, and its 2 nearest Hf (at first 2.11 to 2.20 Å away) move about 0.15 Å outwards.", "Where a closed shell's last filled and first empty orbitals lay close in energy and were at least partly localised, our DFT code relaxed it in r²SCAN both without spin and as a triplet. For the charge of 0, where they lay 0.67 eV apart, the triplet was then relaxed in VASP too, and there it lies 0.03 eV lower than the closed shell, and so takes its place. So the spin at 0 is unsure in r²SCAN. Our DFT code then ran HSE06 on both spins, each held at its own structure in r²SCAN. The higher spin's energy is VASP's for the closed shell plus our DFT code's difference, and its atoms' spins are our DFT code's, by Hirshfeld's partition. In HSE06 the triplet at 0 is 0.23 eV lower than the closed shell, and takes its place. No state with opposed spins and no net moment was sought.", "No run was made at a negative charge, since the search stops where PBEsol shows no level of the defect's own for more electrons, so such a state isn't ruled out.", "Each charge's spin was chosen at a k-point that splits degenerate levels, and in PBEsol unless another came close there or a triplet was run as above, so a higher one may be the true one."]}, "run_times": {"this_property": ["Our DFT code, r²SCAN single point (12 atoms, 90 k-points): 10 s on 4 vCPUs (AMD EPYC).", "Our DFT code, HSE06 single point with band energies (12 atoms, 40 k-points, bands at 5 k-points): 46 s on 16 vCPUs (AMD EPYC).", "Our DFT code, r²SCAN single point with band energies (12 atoms, 160 k-points, bands at 4 k-points): 12 s on 4 vCPUs (AMD EPYC).", "Our DFT code, r²SCAN DFPT Γ-point phonons, permittivity and Born charges with their ground state (12 atoms, 90 k-points, further k-points of its own for the field's response): 23 s on 16 vCPUs (AMD EPYC).", "pydefect, finite-size charge corrections, 9 runs: 2 to 4 s each on 4 vCPUs, summing to 26 s.", "Our DFT code, r²SCAN relaxation of a supercell's atoms, to compare its spins, 2 runs (95 atoms, 1 k-point): 95 s (3 steps) and 16 min (spin-polarised, 5 steps) on 4 vCPUs (Intel Xeon).", "Our DFT code, HSE06 single point of a supercell, to compare its spins, 2 runs (95 atoms, 1 k-point): 10 min and 16 min (spin-polarised) on 4 vCPUs (Intel Xeon).", "Its runs, timed or not, include those on the perfect crystal, and the semilocal search for the defect's structures."]}}